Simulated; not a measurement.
{"formula": "MnSi", "space_group": "P2_13", "property": "core-level shift in X-ray photoemission", "of": {"line": "Mn 2p", "reference": "ferromagnetic MnP, in space group 62"}, "method": {"name": "r²SCAN without spin–orbit coupling, with a core electron lifted to the Fermi level on one atom in a supercell of 32 atoms, and the valence electrons relaxed (ΔSCF). Our own script subtracts the reference crystal's result", "program": "VASP 6.6.1", "known_error": "Our only tests on magnets were ten lines of Fe, Co, Ni, NiO, Co₃Sn₂S₂, CuBi₂O₄ and VN (to which r²SCAN gives moments), of which divalent Cu's lay 1.5 eV below the measured one, and the others from 0.7 below to 0.4 above, while in ionic oxides without moments most lines were about 1 eV too high."}, "notes": ["A positive shift is a higher binding energy than the reference's. The initial-state part is from the level's depth in the ground state, and the screening part is positive where the hole is screened less well than in the reference. Satellites, vibrations and surfaces are left out.", "The level's depth is from the crystal's own cell, and the screening part from two runs of the supercell with the same settings, with the hole and without. There the hole's atom is a species of its own, and the others may have softer PAW files.", "The reference was calculated at its measured structure.", "The remaining notes are on the crystal's structure and ground state.", "r²SCAN can give a metal moments that are too large, or that the real one lacks, and can choose the wrong order."], "values": {"binding_energy_from_the_fermi_level_eV": 638.45, "binding_energy_shift_eV": -0.25, "initial_state_part_eV": -0.47, "screening_part_eV": 0.22, "counted_from": "the Fermi level", "reference_counted_from": "the Fermi level"}, "structure": {"cell": {"a": 4.557}, "sites": [["Mn", "4a", 0.1109, 0.1109, 0.1109], ["Si", "4a", 0.4047, 0.4047, 0.4047]], "relaxed_in": "r²SCAN", "starting_structure": "a measured one from the Crystallography Open Database"}, "ground_state": {"method": "r²SCAN", "program": "our DFT code", "energy_above_hull_meV_per_atom": 0, "magnetic_order": "ferromagnetic"}, "notes_on_the_results": {"notes": ["The spins were started in the crystal's ferromagnetic order. The calculated moment on Mn, if it is real, would split the line into a multiplet. That is left out, since the level is averaged over both spins, so a spectrum's tallest peak may lie elsewhere. The hole changes its atom's valence moment from 2.2 to 1.8 μB. A real line then has satellites, and this is the energy of its best screened part.", "In the reference, the hole changes its atom's moment from 1.9 to 0.3 μB, which is part of the screening there."]}, "run_times": {"this_property": ["VASP, r²SCAN ground state with its core levels, 2 runs (8 atoms, spin-polarised): 1.8 min (1,024 k-points) and 4.5 min (896 k-points) on 16 vCPUs.", "VASP, r²SCAN ΔSCF core-level binding energy from a ground state and a core-hole run, 2 runs (32 atoms, 4×4×4 k-mesh, spin-polarised): 10 to 39 min each on 16 vCPUs.", "Together these used 15 vCPU-hours.", "Its runs, timed or not, include those on its reference."]}}